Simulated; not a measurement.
{"formula": "LiNbF6", "space_group": "R-3", "property": "Seebeck coefficient against doping and temperature", "of": {"carriers": "holes"}, "method": {"name": "Boltzmann equation at a constant relaxation time, on HSE06's bands with spin–orbit coupling, as our own script fitted them to its levels and r²SCAN's", "program": "The DFT code and BoltzTraP2 26.3.1", "known_error": "In our only tests with gaps over 1 eV in r²SCAN, on three oxides and TiCoSb, whose gaps reach 2.2 eV, it fell short of all 14 measured coefficients, typically by a third."}, "notes": ["BoltzTraP2 interpolated the bands from 60 k-points that symmetry leaves distinct, and misses further points near the edges by about 2 meV.", "Each mass is that of one parabolic band with as many holes and the same conductivity or Seebeck coefficient.", "The values without an axis are for grains of all orientations side by side.", "While one sign of carrier conducts, the coefficient depends on how the relaxation time changes with energy, and not on its length. The second set of values has scattering in proportion to the density of states, which in doped crystals missed measurements by more, nearly always falling short, and sometimes had the wrong sign.", "Doping only moves the Fermi level in the static crystal's bands, which is crude at 10²¹ per cm³. Phonon drag and polarons are left out, and whether the crystal can be so doped or so heated isn't calculated.", "The remaining notes are on the crystal's structure and ground state.", "The gap of a halide in r²SCAN is typically 25 to 35% too narrow, by our tests."], "caution": "Some of these results are doubtful; see the notes after them.", "values": {"net_doping_per_cm3": [1e+18, 1e+19, 1e+20, 1e+21], "seebeck_coefficient_microvolt_per_K": {"300 K": [879, 681, 482, 284], "600 K": [920, 722, 524, 325], "900 K": [952, 754, 555, 357]}, "seebeck_coefficient_with_scattering_by_density_of_states_microvolt_per_K": {"300 K": [838, 640, 442, 251], "600 K": [910, 712, 514, 316], "900 K": [952, 754, 555, 358]}, "seebeck_coefficient_by_axis_microvolt_per_K": {"a": {"300 K": [888, 690, 491, 292], "600 K": [926, 728, 529, 330], "900 K": [955, 757, 559, 360]}, "c": {"300 K": [866, 667, 469, 272], "600 K": [911, 713, 515, 316], "900 K": [946, 748, 549, 351]}}, "conductivity_over_relaxation_time_1e18_per_ohm_m_s": {"300 K": [0.002, 0.02, 0.2, 2.0], "600 K": [0.0015, 0.015, 0.15, 1.5], "900 K": [0.0012, 0.012, 0.12, 1.2]}, "conductivity_over_relaxation_time_by_axis_1e18_per_ohm_m_s": {"a": {"300 K": [0.0018, 0.018, 0.18, 1.8], "600 K": [0.0014, 0.014, 0.14, 1.4], "900 K": [0.0011, 0.011, 0.11, 1.1]}, "c": {"300 K": [0.0024, 0.024, 0.24, 2.3], "600 K": [0.0016, 0.017, 0.16, 1.6], "900 K": [0.0013, 0.013, 0.13, 1.2]}}, "fermi_level_below_the_valence_band_top_eV": {"300 K": [-0.2, -0.14, -0.08, -0.02], "600 K": [-0.46, -0.34, -0.22, -0.1], "900 K": [-0.73, -0.55, -0.37, -0.19]}, "conductivity_mass_in_electron_masses": {"300 K": [14, 14, 14, 14], "600 K": [19, 19, 19, 19], "900 K": [24, 24, 24, 24]}, "seebeck_mass_in_electron_masses": {"300 K": [20, 20, 20, 19], "600 K": [14, 14, 14, 13], "900 K": [12, 12, 12, 11]}, "highest_power_factor_over_relaxation_time_1e10_W_per_m_K2_s": {"300 K": 16, "600 K": 16, "900 K": 15}, "doping_at_that_power_factor_per_cm3": {"300 K": 1e+21, "600 K": 1e+21, "900 K": 1e+21}, "seebeck_coefficient_at_that_power_factor_microvolt_per_K": {"300 K": 284, "600 K": 325, "900 K": 357}, "gap_of_these_bands_eV": 7.57}, "structure": {"cell": {"a": 5.203, "c": 13.611}, "sites": [["Li", "3a", 0, 0, 0], ["Nb", "3b", 0, 0, 0.5], ["F", "18f", 0.0091, 0.4027, 0.2475]], "relaxed_in": "r²SCAN", "starting_structure": "a calculated one from the Materials Project"}, "ground_state": {"method": "r²SCAN", "program": "dft", "energy_above_hull_meV_per_atom": 0, "magnetic_order": "none"}, "notes_on_the_results": {"notes": ["The holes are so heavy that they may hop rather than move in bands, which the calculation assumes.", "The bands are r²SCAN's, corrected by a fit to HSE06's own levels at 60 k-points. Near the edges the fit misses a point that is left out of it by about 1 meV, on average.", "The bands have a gap of 7.57 eV, against a gap of 6.10 eV in r²SCAN with spin–orbit coupling.", "Within 0.3 eV of their top, the valence bands have maxima at Γ (one valley), at Γ (one valley, 0.02 eV lower) and at a point near k = (0.08, 0.21, 0.23) (one valley, 0.17 eV lower). Here k is in the reciprocal axes of the conventional cell. Valleys with a barrier of under 15 meV between them count as one.", "The highest power factor is sought among the dopings of 10¹⁷ to 10²¹ per cm³ that give the coefficient the carriers' own sign, and leave the Fermi level within 0.5 eV of the gap. At 300, 600 and 900 K it is still rising at one of those limits."]}, "run_times": {"this_property": ["r²SCAN+SOC single point with band energies, 2 runs (8 atoms, 98 k-points): 6 s (bands at 40 k-points) and 7 s (bands at 60 k-points) on 16 vCPUs (AMD EPYC).", "r²SCAN+SOC single point with band energies (8 atoms, 98 k-points, bands at 14 k-points): 7 s on 4 vCPUs (AMD EPYC).", "Gaussian-process model of a hybrid's correction to the bands, 3 runs: 1 to 2 s each on 4 vCPUs (AMD EPYC), summing to 4 s.", "HSE06+SOC single point with band energies, 2 runs (8 atoms, 4×4×4 k-mesh, light settings): 38 s (bands at 20 k-points) and 46 s (bands at 26 k-points) on 16 vCPUs (AMD EPYC).", "BoltzTraP2, band interpolation and Boltzmann transport (8 atoms, 13 bands, 60 irreducible k-points): 11 s on 4 vCPUs (AMD EPYC).", "BoltzTraP2, band interpolation and search for valleys (8 atoms, 13 bands, 60 irreducible k-points): 2 s on 4 vCPUs (AMD EPYC).", "Together these used 27 vCPU-minutes."]}}